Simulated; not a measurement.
{"subject": "A step of wet etching: the Si–C bond of Si(OH)₃–CH₂F, attacked in water by water, with 3 further water molecules", "context": "The cluster is a free molecule that stands for one site of a low-k film, as made or after a plasma, with no lattice to hold it. The etchant is met in rinses and every aqueous bath. Clusters and etchants are crossed systematically, so this needn't be a workable etch, and one step's rate isn't a film's etch rate.", "cluster_smiles": "O[Si:1](O)(O)[CH2:2]F", "etchant_smiles": "[OH2:3]", "numbered_atoms": "1 is the centre, 2 leaves it, and 3 or an atom like it attacks. Protons on N, O, S and halogens are free to move, so the names are of the starting forms.", "total_charge": 0, "method": {"search": "A learned potential (OrbMol-v2), with a correction for the solvent that we fitted to DFT, searched at random for the complexes, intermediates and saddles, with protons passing directly or by way of the other molecules. It kept only paths on which the named etchant breaks the named bond, though a water may bind the centre too, and which leave the cluster's other bonds whole. So an attack by another of the molecules, on another bond or on a capping group may be faster. Most of that search ran on a quicker network that we taught to copy the potential, which then refined the lowest. All structures are closed shells, so no path by way of radicals, or of the solid's own electrons and holes, was searched.", "structures_and_vibrations": "B3LYP-D4 in PySCF, in a C-PCM continuum of water with SMD's radii (but at least 2 Å for metals), then converged the lowest candidates, followed each saddle downhill to both its ends by relaxations in short steps, and gave the vibrations, by differences of its forces. Its basis is def2-SVP on H to F, and def2-TZVP on heavier atoms without the main groups' f functions, with diffuse functions on N, chalcogens and halogens. Every structure, vibration and energy here is from DFT or beyond. ", "energies": "Final energies are single points by PySCF, in the def2-TZVPD basis with density fitting, in SMD's continuum of water at 25 °C, with SMD18's radii for Br and I and at least 2 Å for each metal. Elements past Kr have def2's scalar-relativistic core potentials, and there is no other relativity, no spin–orbit coupling and no counterpoise correction. The second continuum is C-PCM, with 1.2 times the van der Waals radii (1.32 Å for H, and at least 2.4 Å for metals) and no surface tensions. The values in a vacuum are on the same structures. There most ions with two or more negative charges don't bind their last electrons, which only the basis holds in. CCSD(T) is a composite estimate of its basis limit in a vacuum, with ωB97M-V's solvation energy added: Hartree–Fock in quadruple zeta, MP2's correlation extrapolated from triple and quadruple zeta (both by PySCF), and Psi4's DLPNO-CCSD(T) less its local MP2 in triple zeta, with its normal cut-offs, but for a tight one on pairs and looser ones on triples. The bases are jun-cc-pV(n+d)Z for H, B to F and Al to Cl, cc-pwCVnZ for the d block, and aug-cc-pwCVnZ less its highest diffuse shell for the heavier p block, with core potentials from Cu on. The d block's outer cores and the heavier p block's d shells are correlated, and other cores are frozen. On 14 small reactions of ours, the local approximation was 0.014 eV (0.6% of their mean size) from canonical CCSD(T) on average, and at most 0.04 eV (3%), and bound every complex a little too weakly.", "charges_and_bond_orders": "Charges, Wiberg's bond orders (both in intrinsic atomic orbitals) and frontier levels are ωB97M-V's in SMD. Atoms are numbered by their lines in that point's own structure, and angles are in degrees.", "free_energies": "A free energy adds to each method's energy the zero-point and thermal terms of a rigid rotor and harmonic oscillator, with Grimme's free-rotor entropy for soft modes, at 1 mol/L. Each state is the lowest arrangement that was found for it, with no symmetry number or entropy of conformers, so values are for one bond. Changes of conformer and of hydrogen bonds, the moves of protons away from an intermediate's centre or within the reactants' and products' complexes, and a metal's uptake of water are all taken to be fast.", "barriers_and_rates": "The barrier is the largest rise in free energy along the path, from the separate reactants, their complex, or any intermediate that is reached before that rise's top. B3LYP-D4, with estimated thermal terms, judges which minima off the path are so reached. But where such a minimum seemed deep enough to raise the barrier, and its way in lay within about 30 kJ/mol of that top, ωB97M-V at 25 °C settles it for all methods. Every method's barrier is along the path that is lowest by ωB97M-V, which needn't be its own lowest. Rates are Eyring's, with no tunnelling or recrossing. The continuum is that of pure water at 25 °C at every temperature, which is a rough stand-in for a hot or concentrated bath, and its own entropy is counted in the energy. Bringing molecules together costs a gas's entropy here, so a barrier from the separate reactants probably grows too fast with temperature, by roughly 15 kJ/mol in 100 K, and these rates give no reliable activation energy."}, "known_errors": "These calculations missed their check against measurements, in every method. On 31 measured rates of molecules in water, ωB97M-V's barriers are 13 kJ/mol (17%) off on average, which is over a hundredfold in rate. It orders 49 of 53 clearly different pairs of molecules' rates rightly, but its differences are about as far off as the measured ones are large. Against 19 etch rates of Si, Ge and their compounds, each taken as one site's barrier, it's 27 kJ/mol (30%) off, and orders only 16 of 21 clear pairs rightly, so it doesn't predict selectivities. Its 22 activation energies are 30 kJ/mol (51%) too low on average. No molecule tested an oxidation, fluoride's attack on Si, or any bond of Si or Ge but Si–O, and nothing tested HfO₂, ZrO₂, a low-k film or any III–V compound but AlN. In our own tests, three new searches in place of the one, with an earlier and less thorough way of following them up, moved 102 barriers by 4 kJ/mol (6%) on average, 13 of them by over 10, and by at most 26. Converging and vibrating the structures again in a triple-zeta basis on every atom moved 21 smaller cases' barriers by 1.2 kJ/mol (1.4%) on average, and by at most 4. The forces leave out the grid's response. Adding it, on a finer grid, moved 34 structures' free energies by 0.3 kJ/mol on average (0.4% of a typical barrier), and by at most 3.", "separate_reactants": {"about": "The zero of every level is the cluster alone at 1 mol/L, and the etchant together with its waters at 13.8 mol/L, which is pure water's 55.3 shared among such clusters, each in the continuum.", "cluster": {"centre": "Si2", "centre's_charge": 1.86, "centre's_neighbours": [{"atoms": "Si2–C5", "group": "CH₂(F), which leaves", "length_ang": 1.875, "bond_order": 0.74, "charge": -0.39}, {"atoms": "Si2–O1", "group": "OH", "length_ang": 1.636, "bond_order": 0.77, "charge": -0.91, "hydrogen_bonds_accepted": 0, "angle_from_the_leaving_atom": 106}, {"atoms": "Si2–O3", "group": "OH", "length_ang": 1.642, "bond_order": 0.74, "charge": -0.92, "hydrogen_bonds_accepted": 0, "angle_from_the_leaving_atom": 109}, {"atoms": "Si2–O4", "group": "OH", "length_ang": 1.639, "bond_order": 0.75, "charge": -0.92, "hydrogen_bonds_accepted": 0, "angle_from_the_leaving_atom": 113}], "highest_filled_eV": -10.882, "lowest_empty_eV": 0.704}, "etchant_with_its_waters": {"molecules": "4 H₂O", "highest_filled_eV": -11.552}}, "mechanism": "associative: the centre takes a new group, and the bond breaks afterwards", "lowest_path_found": [{"point": "the reactants' complex", "molecules": "SiCH₅O₃F + 4 H₂O", "free_energy_at_25_C_kJ_per_mol": {"ωB97M-V": 10.4, "PBE0-D3(BJ)": 4.8, "r²SCAN-D4": 4.2, "LC-ωPBE-D3(BJ)": 10.7, "CCSD(T)": 12.2, "ωB97M-V in C-PCM": 7.8}, "energy_without_thermal_terms_by_ωB97M-V_kJ_per_mol": -39.8, "centre": "Si2", "centre's_charge": 1.83, "centre's_neighbours": [{"atoms": "Si2–C5", "group": "CH₂(F), which leaves", "length_ang": 1.877, "bond_order": 0.75, "charge": -0.38}, {"atoms": "Si2–O1", "group": "OH", "length_ang": 1.662, "bond_order": 0.7, "charge": -0.89, "hydrogen_bonds_accepted": 1, "angle_from_the_leaving_atom": 110}, {"atoms": "Si2–O3", "group": "OH", "length_ang": 1.626, "bond_order": 0.79, "charge": -0.94, "hydrogen_bonds_accepted": 0, "angle_from_the_leaving_atom": 107}, {"atoms": "Si2–O4", "group": "OH", "length_ang": 1.629, "bond_order": 0.8, "charge": -0.94, "hydrogen_bonds_accepted": 0, "angle_from_the_leaving_atom": 108}]}, {"point": "saddle 1", "what": "Between the two ends of its descents, Si2–O7 forms, H16 moves from O7 to O8 and H20 moves from O8 to O9.", "unstable_mode_per_cm": "692i", "that_mode_mostly_changes": ["O9–H20", "O8–H20"], "free_energy_at_25_C_kJ_per_mol": {"ωB97M-V": 82.7, "PBE0-D3(BJ)": 77.7, "r²SCAN-D4": 66.3, "LC-ωPBE-D3(BJ)": 82.1, "CCSD(T)": 91.2, "ωB97M-V in C-PCM": 92.0}, "energy_without_thermal_terms_by_ωB97M-V_kJ_per_mol": 27.3, "note": "By ωB97M-V, with the thermal terms, it lies under a neighbouring minimum, and so is no barrier from that side.", "centre": "Si2", "centre's_charge": 1.77, "centre's_neighbours": [{"atoms": "Si2–C5", "group": "CH₂(F), which leaves", "length_ang": 1.915, "bond_order": 0.7, "charge": -0.39}, {"atoms": "Si2–O1", "group": "OH", "length_ang": 1.691, "bond_order": 0.7, "charge": -0.92, "hydrogen_bonds_accepted": 0, "angle_from_the_leaving_atom": 127}, {"atoms": "Si2–O3", "group": "OH", "length_ang": 1.763, "bond_order": 0.59, "charge": -0.97, "hydrogen_bonds_accepted": 0, "angle_from_the_leaving_atom": 94}, {"atoms": "Si2–O4", "group": "OH", "length_ang": 1.715, "bond_order": 0.63, "charge": -0.88, "hydrogen_bonds_accepted": 1, "angle_from_the_leaving_atom": 115}, {"atoms": "Si2–O7", "group": "OH", "length_ang": 1.812, "bond_order": 0.49, "charge": -0.87, "hydrogen_bonds_accepted": 1, "angle_from_the_leaving_atom": 85}], "other_changing_bonds": [{"atoms": "O7–H16", "length_ang": 1.463, "bond_order": 0.23}, {"atoms": "O8–H16", "length_ang": 1.054, "bond_order": 0.61}, {"atoms": "O8–H20", "length_ang": 1.193, "bond_order": 0.44}, {"atoms": "O9–H20", "length_ang": 1.229, "bond_order": 0.4}]}, {"point": "intermediate 1", "what": "an adduct", "molecules": "SiCH₆O₄F⁻ + H₃O⁺ + 2 H₂O", "free_energy_at_25_C_kJ_per_mol": {"ωB97M-V": 86.1, "PBE0-D3(BJ)": 81.0, "r²SCAN-D4": 71.2, "LC-ωPBE-D3(BJ)": 86.6, "CCSD(T)": 92.8, "ωB97M-V in C-PCM": 91.0}, "energy_without_thermal_terms_by_ωB97M-V_kJ_per_mol": 20.2, "centre": "Si2", "centre's_charge": 1.77, "centre's_neighbours": [{"atoms": "Si2–C5", "group": "CH₂(F), which leaves", "length_ang": 1.912, "bond_order": 0.72, "charge": -0.38}, {"atoms": "Si2–O1", "group": "OH", "length_ang": 1.788, "bond_order": 0.52, "charge": -0.9, "hydrogen_bonds_accepted": 1, "angle_from_the_leaving_atom": 88}, {"atoms": "Si2–O3", "group": "OH", "length_ang": 1.764, "bond_order": 0.59, "charge": -0.97, "hydrogen_bonds_accepted": 0, "angle_from_the_leaving_atom": 94}, {"atoms": "Si2–O4", "group": "OH", "length_ang": 1.708, "bond_order": 0.65, "charge": -0.89, "hydrogen_bonds_accepted": 1, "angle_from_the_leaving_atom": 120}, {"atoms": "Si2–O7", "group": "OH", "length_ang": 1.719, "bond_order": 0.63, "charge": -0.85, "hydrogen_bonds_accepted": 1, "angle_from_the_leaving_atom": 124}]}, {"point": "saddle 2", "what": "Between the two ends of its descents, Si2–C5 breaks, H12 moves from O3 to C5 and H22 moves from O10 to O3.", "unstable_mode_per_cm": "349i", "that_mode_mostly_changes": ["C5–H12", "Si2–C5"], "free_energy_at_25_C_kJ_per_mol": {"ωB97M-V": 177.4, "PBE0-D3(BJ)": 175.5, "r²SCAN-D4": 164.0, "LC-ωPBE-D3(BJ)": 188.8, "CCSD(T)": 189.0, "ωB97M-V in C-PCM": 181.8}, "energy_without_thermal_terms_by_ωB97M-V_kJ_per_mol": 122.1, "centre": "Si2", "centre's_charge": 1.89, "centre's_neighbours": [{"atoms": "Si2–C5", "group": "CH₂(F), which leaves", "length_ang": 2.768, "bond_order": 0.18, "charge": -0.52}, {"atoms": "Si2–O1", "group": "OH", "length_ang": 1.644, "bond_order": 0.75, "charge": -0.91, "hydrogen_bonds_accepted": 0, "angle_from_the_leaving_atom": 83}, {"atoms": "Si2–O3", "group": "OH", "length_ang": 1.666, "bond_order": 0.68, "charge": -0.9, "hydrogen_bonds_accepted": 1, "angle_from_the_leaving_atom": 73}, {"atoms": "Si2–O4", "group": "OH", "length_ang": 1.666, "bond_order": 0.69, "charge": -0.89, "hydrogen_bonds_accepted": 1, "angle_from_the_leaving_atom": 172}, {"atoms": "Si2–O7", "group": "OH", "length_ang": 1.655, "bond_order": 0.72, "charge": -0.9, "hydrogen_bonds_accepted": 1, "angle_from_the_leaving_atom": 79}], "other_changing_bonds": [{"atoms": "C5–H12", "length_ang": 1.892, "bond_order": 0.14}, {"atoms": "O10–H22", "length_ang": 1.021, "bond_order": 0.67}]}, {"point": "the products' complex", "molecules": "SiH₄O₄ + CH₃F + 3 H₂O", "free_energy_at_25_C_kJ_per_mol": {"ωB97M-V": -96.1, "PBE0-D3(BJ)": -92.9, "r²SCAN-D4": -102.5, "LC-ωPBE-D3(BJ)": -90.5, "CCSD(T)": -98.3, "ωB97M-V in C-PCM": -96.2}, "energy_without_thermal_terms_by_ωB97M-V_kJ_per_mol": -146.8, "centre": "Si2", "centre's_charge": 1.94, "centre's_neighbours": [{"atoms": "Si2–C5", "group": "CH₃(F), which leaves", "length_ang": 4.343, "bond_order": 0, "charge": -0.11}, {"atoms": "Si2–O1", "group": "OH", "length_ang": 1.637, "bond_order": 0.75, "charge": -0.92, "hydrogen_bonds_accepted": 0}, {"atoms": "Si2–O3", "group": "OH", "length_ang": 1.654, "bond_order": 0.7, "charge": -0.9, "hydrogen_bonds_accepted": 1}, {"atoms": "Si2–O4", "group": "OH", "length_ang": 1.626, "bond_order": 0.77, "charge": -0.95, "hydrogen_bonds_accepted": 0}, {"atoms": "Si2–O9", "group": "OH", "length_ang": 1.628, "bond_order": 0.77, "charge": -0.94, "hydrogen_bonds_accepted": 0}]}], "barrier": {"at_25_C_kJ_per_mol": {"ωB97M-V": 177.4, "PBE0-D3(BJ)": 175.5, "r²SCAN-D4": 164.0, "LC-ωPBE-D3(BJ)": 188.8, "CCSD(T)": 189.0, "ωB97M-V in C-PCM": 181.8}, "range_over_the_methods_kJ_per_mol": 25.0, "that_range_as_percent_of_ωB97M-V's_barrier": 14, "by_ωB97M-V_it_runs": "from the separate reactants to saddle 2", "its_parts_by_ωB97M-V_kJ_per_mol": {"energy_in_a_vacuum": 115.8, "the_continuum": 6.3, "zero_point_energy": 7.1, "thermal_enthalpy": -5.0, "minus_T_times_entropy": 53.1}, "the_same_rise_by_the_structures'_B3LYP-D4_kJ_per_mol": 184.2}, "rates": [{"celsius": 25, "barrier_by_ωB97M-V_kJ_per_mol": 177.4, "log10_of_the_rate_per_second_in_pure_water": {"ωB97M-V": -18.3, "PBE0-D3(BJ)": -18.0, "r²SCAN-D4": -15.9, "LC-ωPBE-D3(BJ)": -20.3, "CCSD(T)": -20.3, "ωB97M-V in C-PCM": -19.1}}, {"celsius": 80, "barrier_by_ωB97M-V_kJ_per_mol": 187.6, "log10_of_the_rate_per_second_in_pure_water": {"ωB97M-V": -14.9, "PBE0-D3(BJ)": -14.6, "r²SCAN-D4": -12.9, "LC-ωPBE-D3(BJ)": -16.6, "CCSD(T)": -16.6, "ωB97M-V in C-PCM": -15.5}}, {"celsius": 160, "barrier_by_ωB97M-V_kJ_per_mol": 202.6, "log10_of_the_rate_per_second_in_pure_water": {"ωB97M-V": -11.5, "PBE0-D3(BJ)": -11.3, "r²SCAN-D4": -9.9, "LC-ωPBE-D3(BJ)": -12.9, "CCSD(T)": -12.9, "ωB97M-V in C-PCM": -12.0}}], "another_path": {"mechanism": "associative: the centre takes a new group, and the bond breaks afterwards", "points": ["the reactants' complex", {"point": "saddle 3", "what": "Between the two ends of its descents, Si2–O10 forms.", "unstable_mode_per_cm": "114i", "that_mode_mostly_changes": ["Si2–O10"], "free_energy_at_25_C_kJ_per_mol": {"ωB97M-V": 47.3, "PBE0-D3(BJ)": 52.8, "r²SCAN-D4": 46.4, "LC-ωPBE-D3(BJ)": 53.1, "CCSD(T)": 51.9, "ωB97M-V in C-PCM": 49.3}, "energy_without_thermal_terms_by_ωB97M-V_kJ_per_mol": -6.5, "note": "By ωB97M-V, with the thermal terms, it lies under a neighbouring minimum, and so is no barrier from that side.", "centre": "Si2", "centre's_charge": 1.79, "centre's_neighbours": [{"atoms": "Si2–C5", "group": "CH₂(F), which leaves", "length_ang": 1.889, "bond_order": 0.75, "charge": -0.37}, {"atoms": "Si2–O1", "group": "OH", "length_ang": 1.682, "bond_order": 0.7, "charge": -0.93, "hydrogen_bonds_accepted": 0, "angle_from_the_leaving_atom": 102}, {"atoms": "Si2–O3", "group": "OH", "length_ang": 1.681, "bond_order": 0.67, "charge": -0.86, "hydrogen_bonds_accepted": 2, "angle_from_the_leaving_atom": 115}, {"atoms": "Si2–O4", "group": "OH", "length_ang": 1.654, "bond_order": 0.74, "charge": -0.91, "hydrogen_bonds_accepted": 0, "angle_from_the_leaving_atom": 120}, {"atoms": "Si2–O10", "group": "OH₂", "length_ang": 2.3, "bond_order": 0.2, "charge": -0.75, "hydrogen_bonds_accepted": 0, "angle_from_the_leaving_atom": 76}]}, {"point": "intermediate 2", "what": "an adduct", "molecules": "SiCH₇O₄F + 3 H₂O", "free_energy_at_25_C_kJ_per_mol": {"ωB97M-V": 48.0, "PBE0-D3(BJ)": 50.7, "r²SCAN-D4": 44.8, "LC-ωPBE-D3(BJ)": 51.5, "CCSD(T)": 52.0, "ωB97M-V in C-PCM": 49.0}, "energy_without_thermal_terms_by_ωB97M-V_kJ_per_mol": -7.5, "centre": "Si2", "centre's_charge": 1.79, "centre's_neighbours": [{"atoms": "Si2–C5", "group": "CH₂(F), which leaves", "length_ang": 1.895, "bond_order": 0.73, "charge": -0.38}, {"atoms": "Si2–O1", "group": "OH", "length_ang": 1.676, "bond_order": 0.7, "charge": -0.89, "hydrogen_bonds_accepted": 1, "angle_from_the_leaving_atom": 120}, {"atoms": "Si2–O3", "group": "OH", "length_ang": 1.709, "bond_order": 0.66, "charge": -0.94, "hydrogen_bonds_accepted": 0, "angle_from_the_leaving_atom": 100}, {"atoms": "Si2–O4", "group": "OH", "length_ang": 1.679, "bond_order": 0.69, "charge": -0.88, "hydrogen_bonds_accepted": 1, "angle_from_the_leaving_atom": 117}, {"atoms": "Si2–O7", "group": "OH₂", "length_ang": 2.061, "bond_order": 0.3, "charge": -0.72, "hydrogen_bonds_accepted": 0, "angle_from_the_leaving_atom": 83}]}, {"point": "saddle 4", "what": "Between the two ends of its descents, Si2–C5 breaks, H12 moves from O3 to C5, H17 moves from O7 to O3, H18 moves from O8 to O7 and H20 moves from O9 to O8.", "unstable_mode_per_cm": "351i", "that_mode_mostly_changes": ["C5–H12"], "free_energy_at_25_C_kJ_per_mol": {"ωB97M-V": 177.8, "PBE0-D3(BJ)": 175.5, "r²SCAN-D4": 163.8, "LC-ωPBE-D3(BJ)": 189.2, "CCSD(T)": 189.8, "ωB97M-V in C-PCM": 181.7}, "energy_without_thermal_terms_by_ωB97M-V_kJ_per_mol": 121.5, "centre": "Si2", "centre's_charge": 1.9, "centre's_neighbours": [{"atoms": "Si2–C5", "group": "CH₂(F), which leaves", "length_ang": 2.791, "bond_order": 0.16, "charge": -0.52}, {"atoms": "Si2–O1", "group": "OH", "length_ang": 1.644, "bond_order": 0.75, "charge": -0.91, "hydrogen_bonds_accepted": 0, "angle_from_the_leaving_atom": 85}, {"atoms": "Si2–O3", "group": "OH", "length_ang": 1.652, "bond_order": 0.72, "charge": -0.92, "hydrogen_bonds_accepted": 1, "angle_from_the_leaving_atom": 72}, {"atoms": "Si2–O4", "group": "OH", "length_ang": 1.654, "bond_order": 0.72, "charge": -0.9, "hydrogen_bonds_accepted": 1, "angle_from_the_leaving_atom": 79}, {"atoms": "Si2–O9", "group": "OH", "length_ang": 1.676, "bond_order": 0.66, "charge": -0.87, "hydrogen_bonds_accepted": 1, "angle_from_the_leaving_atom": 172}], "other_changing_bonds": [{"atoms": "O3–H12", "length_ang": 1.021, "bond_order": 0.66}, {"atoms": "C5–H12", "length_ang": 1.874, "bond_order": 0.15}, {"atoms": "O7–H18", "length_ang": 1.52, "bond_order": 0.2}, {"atoms": "O8–H18", "length_ang": 1.038, "bond_order": 0.63}]}, "the products' complex"], "barrier_at_25_C_kJ_per_mol": {"ωB97M-V": 177.8, "PBE0-D3(BJ)": 175.5, "r²SCAN-D4": 163.8, "LC-ωPBE-D3(BJ)": 189.2, "CCSD(T)": 189.8, "ωB97M-V in C-PCM": 181.7}}, "net_reaction": {"about": "That bond's reaction with the neutral reagent, between separate molecules in the continuum with no explicit water, each at 1 mol/L but for water, which is pure. Against eight measured equilibria, ωB97M-V's net reactions are 28 kJ/mol (109%) too favourable for the four in which HF replaces a borate's OH, and 6 (47%) off on average for the rest.", "smiles": "O + O[Si](O)(O)CF >> CF + O[Si](O)(O)O", "free_energy_at_25_C_kJ_per_mol": {"ωB97M-V": -121.9, "PBE0-D3(BJ)": -117.6, "r²SCAN-D4": -125.3, "LC-ωPBE-D3(BJ)": -118.7, "CCSD(T)": -123.9, "ωB97M-V in C-PCM": -128.2}, "energy_without_thermal_terms_by_ωB97M-V_kJ_per_mol": -113.1}, "other_saddles_or_held_points": {"about": "These are the structures' own B3LYP-D4 energies, with no thermal terms, above the reactants' complex. None is on the paths above.", "list": [{"between": ["the reactants' complex", "the products' complex"], "is_a_saddle": true, "energy_kJ_per_mol": 188.2, "changing_bonds_ang": ["Si–C 2.75", "C–H 1.92"]}]}, "starts_in_the_search": 8316, "series": ["Si(OH)₃ bound to an organic group, in which what changes is the group that leaves", "Si(OH)₃–CH₂F with each etchant"], "structures_ang": {"the separate cluster": ["O 1.624 0.644 -0.547", "Si 0.092 0.082 -0.431", "O -0.159 -1.350 -1.194", "O -0.891 1.176 -1.152", "C -0.246 -0.119 1.402", "F -0.070 1.118 2.080", "H 1.979 0.922 -1.405", "H 0.346 -2.134 -0.927", "H -1.829 0.965 -1.280", "H -1.281 -0.452 1.587", "H 0.435 -0.851 1.867"], "the reactants' complex": ["O -1.711 0.454 -0.428", "Si -0.662 -0.430 -1.366", "O -0.306 -1.770 -0.519", "O 0.626 0.473 -1.790", "C -1.520 -0.991 -2.939", "F -2.102 0.128 -3.602", "O 1.782 -1.787 1.133", "O 1.239 0.606 2.332", "O 1.851 1.973 0.046", "O -1.459 0.524 2.326", "H -1.988 1.329 -0.744", "H 0.491 -1.790 0.085", "H 1.078 1.051 -1.110", "H -2.331 -1.705 -2.730", "H -0.820 -1.462 -3.647", "H 1.684 -0.934 1.624", "H 2.620 -1.708 0.651", "H 0.249 0.584 2.424", "H 1.589 0.865 3.198", "H 1.475 2.865 0.093", "H 1.648 1.558 0.922", "H -1.614 0.466 1.354", "H -1.819 -0.300 2.688"], "saddle 1": ["O 0.633 3.018 0.738", "Si 0.011 1.491 0.361", "O -1.624 2.151 0.411", "O -0.095 1.068 -1.297", "C -0.371 0.070 1.586", "F -1.762 -0.318 1.587", "O 1.715 0.877 0.414", "O 2.256 -1.443 -0.380", "O 0.262 -1.527 -1.736", "O -1.727 -2.517 -0.233", "H -0.064 3.684 0.825", "H -2.309 1.477 0.515", "H -0.934 1.362 -1.682", "H -0.136 0.357 2.624", "H 0.185 -0.849 1.353", "H 2.112 -0.459 -0.031", "H -0.476 -1.952 -1.211", "H 3.054 -1.441 -0.934", "H -2.556 -2.659 -0.716", "H 1.298 -1.584 -1.078", "H 0.072 -0.543 -1.686", "H 2.379 1.536 0.166", "H -1.922 -1.801 0.401"], "intermediate 1": ["O -0.811 0.390 -0.938", "Si -0.657 0.338 0.843", "O -0.483 0.152 2.589", "O 0.598 1.494 0.760", "C -2.481 0.904 0.940", "F -2.976 1.151 2.265", "O -0.174 -1.300 0.641", "O 1.744 -1.720 -0.991", "O 0.177 -1.077 -2.889", "O 2.796 0.590 -0.601", "H -0.927 1.288 -1.279", "H -1.214 0.549 3.084", "H 0.903 1.746 1.645", "H -3.143 0.141 0.502", "H -2.633 1.841 0.381", "H 2.283 -0.853 -0.865", "H -0.062 -1.737 1.498", "H 0.998 -1.640 -0.281", "H 1.213 -1.580 -1.862", "H -0.297 -0.521 -2.196", "H -0.452 -1.766 -3.155", "H 3.556 0.617 0.001", "H 2.040 0.992 -0.095"], "saddle 2": ["O -2.458 0.471 -1.400", "Si -0.992 0.285 -0.679", "O -0.443 -1.260 -0.386", "O 0.060 0.724 -1.894", "C -2.514 -0.739 1.395", "F -2.197 0.332 2.403", "O -0.638 1.365 0.524", "O 2.591 -0.329 -2.113", "O 1.889 0.812 1.642", "O 2.093 -1.303 0.194", "H -3.205 0.217 -0.836", "H -1.094 -1.455 0.370", "H -0.063 1.591 -2.306", "H -3.582 -0.550 1.175", "H -2.505 -1.656 2.016", "H 2.442 -0.956 -0.713", "H -1.169 1.210 1.338", "H 1.716 0.133 -2.146", "H 2.546 1.498 1.444", "H 1.039 1.147 1.271", "H 3.259 0.374 -2.138", "H 1.094 -1.422 0.018", "H 2.130 -0.490 0.823"], "the products' complex": ["O -1.538 -1.205 -2.818", "Si -1.151 -0.870 -1.263", "O 0.443 -1.150 -0.924", "O -2.000 -1.855 -0.287", "C 2.213 1.875 -1.170", "F 2.230 0.706 -1.972", "O -1.388 -1.847 2.337", "O 0.909 -0.437 1.748", "O -1.493 0.716 -1.118", "O -0.526 1.854 1.135", "H -1.483 -2.125 -3.117", "H 1.098 -0.590 -1.383", "H -1.806 -1.863 0.690", "H 3.054 2.505 -1.486", "H 2.320 1.565 -0.122", "H 1.253 2.381 -1.334", "H -0.540 -1.345 2.306", "H -1.994 -1.290 2.849", "H 0.947 -0.771 0.824", "H 0.040 1.126 1.482", "H -1.173 1.178 -0.297", "H 1.801 -0.539 2.113", "H -1.215 1.980 1.806"], "saddle 3": ["O 0.854 1.373 -2.454", "Si -0.006 0.546 -1.269", "O 0.899 0.900 0.102", "O 0.193 -1.007 -1.800", "C -1.706 1.366 -1.351", "F -1.690 2.499 -2.219", "O -0.671 1.117 2.412", "O 2.165 -1.232 1.418", "O 0.043 -2.919 1.026", "O -1.244 -0.621 0.280", "H 0.490 2.228 -2.729", "H 1.610 1.539 -0.065", "H 0.693 -1.078 -2.627", "H -2.468 0.675 -1.740", "H -2.035 1.728 -0.366", "H 0.046 1.201 1.750", "H -0.258 0.685 3.175", "H 1.743 -0.447 1.002", "H 2.285 -0.989 2.348", "H 0.250 -3.513 0.289", "H 0.880 -2.419 1.197", "H -1.248 -0.137 1.134", "H -0.825 -1.495 0.486"], "intermediate 2": ["O 0.785 -0.662 -2.164", "Si 0.944 0.174 -0.721", "O 2.246 1.141 -1.257", "O 1.716 -0.604 0.552", "C -0.301 1.525 -0.257", "F 0.253 2.837 -0.346", "O -0.607 -1.078 -0.194", "O 0.779 -0.615 3.154", "O -1.755 -0.836 2.198", "O -1.874 -1.316 -2.614", "H 1.379 -0.333 -2.855", "H 2.315 2.011 -0.839", "H 2.646 -0.342 0.628", "H -1.177 1.502 -0.923", "H -0.656 1.405 0.778", "H -1.086 -0.961 0.677", "H -1.282 -1.186 -0.905", "H 1.013 0.240 3.546", "H 1.155 -0.590 2.242", "H -2.241 -0.004 2.296", "H -0.902 -0.699 2.684", "H -0.944 -1.054 -2.785", "H -2.406 -0.556 -2.895"], "saddle 4": ["O 1.963 -1.345 -1.510", "Si 0.819 -0.625 -0.573", "O 1.318 0.351 0.662", "O -0.519 -0.100 -1.391", "C 1.772 1.745 -1.697", "F 0.494 2.135 -2.393", "O -0.264 0.696 2.854", "O -1.694 -1.195 1.936", "O 0.222 -1.925 0.300", "O -2.900 -0.035 0.009", "H 2.451 -0.736 -2.085", "H 1.609 1.126 0.064", "H -0.370 0.744 -1.874", "H 2.425 1.460 -2.545", "H 2.158 2.723 -1.350", "H 0.228 0.484 3.663", "H 0.399 0.651 2.116", "H -1.188 -0.431 2.422", "H -2.298 -0.740 1.232", "H -0.974 -1.629 1.372", "H 0.050 -2.750 -0.180", "H -2.119 -0.041 -0.600", "H -3.583 -0.563 -0.434"]}, "run_times": ["search by a learned potential (OrbMol-v2) plus a model of solvation, 3 runs (11 to 23 atoms): 62 to 1,014 s each on 16 vCPUs (AMD EPYC, Intel Xeon).", "convergence of saddles, with the descents to their ends, by B3LYP-D4 in C-PCM water, in PySCF, 5 runs (23 atoms): 319 to 530 s each on 8 vCPUs (AMD EPYC, Intel Xeon).", "relaxation of the lowest candidates by B3LYP-D4 in C-PCM water, in PySCF, 5 runs (23 atoms): 47 to 458 s each on 8 vCPUs (AMD EPYC, Intel Xeon).", "vibrations by B3LYP-D4 in C-PCM water, in PySCF, 8 runs (23 atoms): 341 to 641 s each on 16 vCPUs (AMD EPYC, Intel Xeon).", "def2-TZVPD single points in PySCF, in four functionals in SMD water, and in ωB97M-V also in C-PCM and a vacuum, 14 runs (3 to 23 atoms): 18 to 690 s each on 4 vCPUs (AMD EPYC, Intel Xeon).", "relaxation of the lowest candidates by B3LYP-D4 in C-PCM water, in PySCF, 5 runs (3 to 12 atoms): 17 to 133 s each on 4 vCPUs (AMD EPYC, Intel Xeon).", "vibrations by B3LYP-D4 in C-PCM water, in PySCF, 5 runs (3 to 12 atoms): 7 to 235 s each on 4 vCPUs (AMD EPYC, Intel Xeon).", "search by a learned potential (OrbMol-v2) plus a model of solvation, 3 runs (3 to 9 atoms): 10 to 208 s each on 4 vCPUs (AMD EPYC)."]}